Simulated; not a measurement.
{"formula": "Fr4KF5", "space_group": "I4/m", "property": "electric field gradients and quadrupole couplings", "method": {"name": "r²SCAN", "program": "dft", "known_error": "In our tests on 74 crystals, 83 quadrupole couplings of various elements lay typically 10% from the measured ones, and within 25% four times in five, though small ones can be far off."}, "notes": ["The gradients are for atoms at rest. Vzz is the tensor's principal value of largest size. A coupling is the size of eQVzz/h, for the isotope's tabulated quadrupole moment Q (Stone, IAEA, INDC(NDS)-0833, 2021). A site's number counts its element's sites in the structure's order.", "We haven't compared a gradient at Fr with measurement, so the known error doesn't cover it.", "The values leave out spin–orbit coupling.", "The remaining notes are on the crystal's structure and ground state.", "Nearly all the compounds of Fr from which the hull is built are copies of like elements' compounds, so a missing competing phase is likelier than usual.", "The gap of a halide in r²SCAN is typically 25 to 35% too narrow, by our tests.", "With spin–orbit coupling a gap in r²SCAN is usually too narrow, so it needn't be nearer the real one than the gap without."], "values": {"sites": {"Fr": {"Vzz_1e21_V_per_m2": 12.2, "asymmetry": 0.5}, "K": {"Vzz_1e21_V_per_m2": 2.41, "asymmetry": 0.0, "Vzz_axis": "along c (towards a neighbouring F)", "isotope": "39K", "quadrupole_coupling_size_MHz": 3.51, "highest_NQR_line_MHz": 1.76}, "F1": {"Vzz_1e21_V_per_m2": 1.68, "asymmetry": 0.0}, "F2": {"Vzz_1e21_V_per_m2": 0.67, "asymmetry": 0.07}}}, "structure": {"cell": {"a": 9.494, "c": 6.035}, "sites": [["Fr", "8h", 0.2015, 0.4024, 0], ["K", "2a", 0, 0, 0], ["F", "2b", 0, 0, 0.5], ["F", "8h", 0.0921, 0.7298, 0]], "relaxed_in": "r²SCAN", "starting_structure": "a guess, made by putting other elements into another crystal's structure, with its cell estimated from like compounds, by learned potentials and a fit to DFT's volumes"}, "ground_state": {"method": "r²SCAN", "program": "dft", "energy_above_hull_meV_per_atom": 22, "magnetic_order": "none"}, "run_times": {"this_property": ["r²SCAN single point with electric field gradients (10 atoms, 160 k-points): 28 s on 4 vCPUs (Intel Xeon)."]}}